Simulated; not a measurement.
{"formula": "MnTe2O5", "space_group": "Pbcn", "property": "relaxed structure and formation energy", "method": {"name": "r²SCAN+U (U = 1.7 eV on Mn)", "program": "our DFT code", "known_error": "On oxides and halides with a U in our tests, it missed measured formation enthalpies by 0.03 eV per atom and volumes by 1% on average. Its competing phases and elements may have used any of our builds. Put on one zero, their energies agreed within 0.13 meV per atom in nine of ten, but about one magnetic run in fifty ended in another state."}, "notes": ["A learned potential took the relaxation's first steps, and DFT finished it. No distortion of lower symmetry was looked for, except any that an order of spins or orbitals brings, so the crystal may be unstable against one.", "The values with spin–orbit coupling rest on a further run, with no atom moved and the spins started along c. All the others leave it out. In our tests on six compounds, our DFT code and VASP differed by 0.01 eV per atom on average in the coupling's effect on the formation energy.", "The hull is built from a list of measured and predicted phases of these elements, in the same method. Most of those were relaxed by a learned potential and then loosely by DFT, which in a few left the potential's cell as it was.", "The energies of the metals with a U, and of O₂, F₂ and Cl₂, each have a shift that is fitted to measured formation enthalpies.", "A label such as O1 counts that element's sites, in the structure's order.", "The formation energy is relative to Mn's fitted energy, trigonal Te and O₂'s fitted energy.", "A real form can lie above another if it is made at high pressure or temperature. DFT can also misrank two forms, as r²SCAN puts rutile above anatase, and hcp Co above bcc.", "In our tests on oxides of divalent Mn or Ni, the gap in r²SCAN with a U was mostly too narrow, by up to 1.8 eV.", "r²SCAN+U can choose the wrong magnetic order, or give one to a crystal that really has none."], "values": {"formation_energy_eV_per_atom": -1.427, "energy_above_hull_meV_per_atom": 13, "band_gap_eV": 2.19, "gap_is_direct": false, "least_direct_gap_eV": 2.34, "density_g_per_cm3": 5.21, "volume_Å3_per_atom": 15.53, "magnetic_order": "antiferromagnetic", "kind_of_order_is_decided_in_this_method": true, "net_moment_μB_per_formula_unit": 0.0, "formation_energy_with_spin_orbit_eV_per_atom": -1.413, "band_gap_with_spin_orbit_eV": 2.14, "dimensions_of_bonding": 3, "is_polar": false, "nearest_neighbours_Å": {"Te–O": 1.86, "Mn–O": 2.16}, "neighbours": {"Mn": "6 O (2 at 2.16, 2 at 2.17 and 2 at 2.23 Å) [MnO₆ octahedron, angles 77 to 104°]", "Te": "4 O (3 at 1.86 to 2.00 and 1 at 2.47 Å) [TeO₃ trigonal pyramid]", "O1": "2 Te at 2.00 Å (121° apart)", "O2": "1 Te at 1.86 Å and 2 Mn at 2.16 and 2.17 Å", "O3": "2 Te at 1.87 and 2.47 Å and 1 Mn at 2.23 Å"}, "shortest_distances_of_other_pairs_Å": {"Mn–Mn": 3.33}, "lowest_mixture_of_other_formulas": [{"formula": "Mn2Te3O8", "space_group": "C2/c", "share_of_atoms": 0.812, "formation_energy_eV_per_atom": -1.505, "structure_is_from": "the Materials Project"}, {"formula": "TeO2", "space_group": "P4_32_12", "share_of_atoms": 0.188, "formation_energy_eV_per_atom": -1.155, "structure_is_from": "the Materials Project"}], "energy_above_that_mixture_meV_per_atom": 13}, "measured": ["Measured at an unlisted temperature: a = 7.311 Å, b = 10.922 Å and c = 6.171 Å (Johnston and Harrison, Acta Crystallographica E, 2002; COD 2201243). The relaxed volume is 0.8% larger. In the measured cell, the relaxed fractional coordinates put every atom within 0.02 Å of its measured place.", "Measured: volume 15.40 Å³/atom (diffraction)."], "structure": {"cell": {"a": 7.362, "b": 10.95, "c": 6.164}, "sites": [["Mn", "4c", 0, 0.0572, 0.25], ["Te", "8d", 0.1316, 0.3445, 0.0163], ["O", "4c", 0, 0.4347, 0.25], ["O", "8d", 0.1554, 0.0656, 0.5488], ["O", "8d", 0.1935, 0.2101, 0.1876]], "relaxed_in": "r²SCAN+U (U = 1.7 eV on Mn)", "before_relaxation": {"source": "a measured one from the Crystallography Open Database", "space_group": "Pbcn", "cell": {"a": 7.311, "b": 10.922, "c": 6.171}, "sites": [["Mn", "4c", 0, 0.0562, 0.25], ["Te", "8d", 0.1303, 0.3444, 0.0168], ["O", "4c", 0, 0.435, 0.25], ["O", "8d", 0.1561, 0.066, 0.5479], ["O", "8d", 0.1943, 0.2104, 0.1848]]}}, "notes_on_the_results": {"notes": ["Through its 6 O, Mn shares edges with 2 Mn and 2 Te, and corners with 4 Te. Through its 4 O, Te shares an edge with 1 Mn, and corners with 2 Mn and 3 Te (Te–O–Te 121 to 141°).", "Another structure of this formula, a measured one (COD 9009835) in space group P4_2/nbc, lies 10 meV per atom below the crystal. That structure has a formation energy of −1.437 eV per atom and 15.8 Å³ per atom, and is listed with 64 atoms in its primitive cell. On its own mesh of k-points, that structure's gap is 2.3 eV in r²SCAN+U (a full calculation may find another magnetic order, and a gap that differs by about 1 eV).", "The relaxed crystal is itself among the listed phases, and the Materials Project or the COD lists a sample in its space group.", "Occupations of the d shells' natural orbitals, out of 1 for each spin, with U = 1.7 eV on Mn: Mn, majority 1.00 × 3, 0.98 × 2 and minority 0.09, 0.08, 0.03 × 2, 0.02.", "The band gap is indirect, from the zone-boundary point k = (0.5, 0, 0) to Γ. The least direct gap lies at a point near k = (0.25, 0, 0.07). Here k is in the reciprocal axes of the conventional cell."]}, "run_times": {"relaxation_and_ground_state": ["The learned potential PET-OMat, first guess at the structure, which DFT may not use (32 atoms): 15 s on 4 vCPUs (Intel Xeon).", "Our DFT code, r²SCAN+U single point, 5 runs (32 atoms, 24 k-points, spin-polarised): from 24 s to 35 s (both of those: light settings) on 4 vCPUs (AMD EPYC), summing to 2.5 min.", "Our DFT code, r²SCAN+U single point, 12 runs (spin-polarised): from 10 s (32 atoms, 24 k-points, light settings) to 55 s (32 atoms, 90 k-points) on 16 vCPUs (AMD EPYC), summing to 4.1 min.", "Our DFT code, r²SCAN+U relaxation (32 atoms, 24 k-points, spin-polarised, 7 steps): 25 s on 16 vCPUs (AMD EPYC).", "Our DFT code, r²SCAN+U single point with band energies, 3 runs (32 atoms, 90 k-points, spin-polarised): from 28 s (bands at 21 k-points) to 63 s (bands at 76 k-points) on 16 vCPUs (AMD EPYC), summing to 2.0 min.", "Our DFT code, r²SCAN+U single point with band energies (32 atoms, 18 k-points, bands at 18 k-points, spin-polarised): 3 s on one H100 GPU.", "Our DFT code, r²SCAN+U+SOC single point with band energies (32 atoms, 18 k-points, bands at 18 k-points): 4.6 min on 16 vCPUs (AMD EPYC).", "Together these used 3.2 vCPU-hours and 3 s of an H100."]}}